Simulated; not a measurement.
{"property": "adsorption energy", "adsorbate": "CH4", "adsorbate_name": "methane", "adsorbate_formula": "CH4", "surface": "bare C54-TiSi₂(001)", "series": ["Adsorption of the hydrides of C, N, O and F on bare C54-TiSi₂(001), changing the element", "Adsorption of the fluoromethanes on bare C54-TiSi₂(001), changing the number of F", "Adsorption of CHx on bare C54-TiSi₂(001), changing the number of H", "Adsorption of compounds of C on bare C54-TiSi₂(001), changing the ligands", "Adsorption of the compounds MH4 on bare C54-TiSi₂(001), changing the central atom M", "Adsorption of CH4 on bare silicides and aluminides, changing the compound"], "definition": "The energy of the slab with one adsorbate, less those of the relaxed clean slab and the free adsorbate, so that a negative one means binding. It has no zero-point, thermal or spin–orbit term.", "method": "Plane-wave PAW DFT, with a dipole correction and Gaussian smearing of 0.2 eV, extrapolated to none. r²SCAN+rVV10 relaxed the slabs at a cutoff of 570 eV with a shifted 2×2 mesh, and their energies are single points with a Γ-centred 3×3 mesh. rev-vdW-DF2, vdW-DF2 and optB88-vdW each relaxed the lowest structure and its references again, with no search of its own (so a looser form may be lower in it) and with the slab scaled to its own lattice, at 510 eV (570 for vdW-DF2 and optB88-vdW). The free adsorbate is in a box, at Γ with 0.01 eV of smearing. The DFT code's cutoffs are the middle of a smooth edge, and its single points have its search for lower electronic states. The slab's runs have no spin.", "slab": "The slab was cut from the bulk crystal, with 4 atomic layers. The lowest 2 are held at the bulk's places. Its cell has 32 Ti and 64 Si, and one adsorbate on one side, which is 0.64 per nm².", "search": "The learned potential PET-MAD with D3 and another learned potential proposed poses from 208 starts and 48 further moves. DFT took a few steps in 7 trials, and went on to relax 4. The search was for the whole molecule, and didn't look for its reactions, whose products may lie much lower. Starts were put in contact, so a barrier may lie between the gas and a structure here.", "known_errors": "This sort of face wasn't checked against measurements. On others r²SCAN+rVV10 mostly bound small adsorbates too strongly, with mean errors of 23% for atoms, radicals and CO on bare metals, 31% for other molecules there and 41% on bare conducting compounds. Against the RPA on its own structures, on Cu, Ru, Mo and TiN, r²SCAN+rVV10 bound molecules more strongly by 0.42 eV on average (44%, in 38 cases), and atoms and radicals by 0.45 eV (12%, in 17). rev-vdW-DF2 did so by 21% and 13%. In 70 random cases, two searches that were at least as thorough as this one differed by over 0.05 eV in five (by up to 1.2 eV, or about 50%), and in a sixth only one of them found a minimum with the molecule whole. So a lower structure is missed in a few per cent or more. In 25 cases, 1.3 to 2 times the area moved the energy by 0.02 eV on average (1%), and 0.19 at most. On ten metallic faces two more held layers moved CO's and O's energies by 0.06 eV on average (2%), and by 0.13 at most.", "notes": ["This four-layer slab takes a slight (2×1) distortion, which is calculated and not a measured one.", "The energies here count from a higher, metastable form."], "adsorption_energy_eV": {"r²SCAN+rVV10": -0.32, "rev-vdW-DF2": -0.28, "vdW-DF2": null, "optB88-vdW": -0.31}, "why_null": {"vdW-DF2": "The slab doesn't keep its form in that functional, where atoms of the clean one moved by up to 1.1 Å."}, "agreement": "The 3 functionals agree on the sign. They span 0.04 eV, or 12% of r²SCAN+rVV10's value.", "in_r²SCAN+rVV10": {"geometry": {"about": "A bond here is a distance within 0.4 Å of the sum of two covalent radii, or 0.3 Å with H, and a partial one within about 0.7 Å.", "binding": "Its C is near enough to the surface's Ti for a long or partial bond.", "bonds_to_the_surface": {"adsorbate C (which had bonds to 4 H) to surface Ti": {"ang": [2.78], "bond_index_ICOBI": [0.08]}}, "height_of_its_lowest_C_over_the_outermost_Si_and_Ti_ang": 2.83, "its_most_changed_bonds_free_and_adsorbed_ang": {"C–H": [[1.087, 1.099], [1.088, 1.097], [1.088, 1.087], [1.087, 1.087]]}, "largest_move_in_the_slab_but_for_H_ang": {"Ti": 0.08}, "shortest_distance_to_its_periodic_images_ang": 10.78}, "parts_of_the_energy_eV": {"straining_the_slab": 0.03, "straining_the_adsorbate": 0.02, "joining_the_two_in_those_shapes": -0.37}, "rVV10's_term_within_the_whole_eV": -0.13, "bader_charges_e": {"net_on_the_adsorbate's_atoms": -0.04, "at_its_closest_bonds_before_and_after": {"adsorbate C (which had bonds to 4 H)": [0.02, -0.06], "surface Ti": [1.23, 1.27]}}, "dipole_of_the_free_adsorbate_debye": 0.0, "work_function_clean_and_covered_eV": [3.84, 3.63], "d_band_centre_of_the_clean_site_from_the_fermi_level_eV": {"Ti": 0.97}, "vibrations": {"about": "Harmonic and unscaled. The slab is fixed. Modes against the surface are rough, and those under 100 cm⁻¹ aren't listed.", "free_per_cm": [3151, 3149, 3149, 3031, 1561, 1561, 1326, 1325, 1325], "adsorbed_per_cm": [3162, 3106, 3023, 2927, 1571, 1512, 1356, 1338, 1231, 299, 176, 149, 108], "change_of_zero_point_energy_on_adsorption_eV": 0.03}, "other_relaxed_structures": [{"binding": "Its H is near enough to the surface's Ti for a long or partial bond.", "closest_bonds": ["adsorbate H (which had bonds to 1 C) to surface Ti, 2.32 Å"], "energy_from_the_same_zero_eV": -0.32}], "structure": {"about": "In Å, from the slab's nearest atom, with z along the outward normal.", "cell_ang": [[12.547, 0.0, 0.0], [-1.763, 12.492, 0.0], [0.0, 0.0, 23.0]], "adsorbate": ["C -0.11 0.01 2.78", "H 0.74 0.19 3.43", "H -0.29 0.92 2.20", "H -1.01 -0.21 3.35", "H 0.13 -0.87 2.17"], "nearest_atoms_of_the_slab": ["Ti 0.00 0.00 0.00", "Si 0.86 -2.46 -0.09", "Si -0.86 2.70 0.00", "Si -1.67 -2.36 -0.08", "Si 1.91 1.93 -0.01", "Si -2.70 0.70 -0.08", "Si 2.77 -0.45 -0.01", "Si -0.42 1.30 -2.15", "Si 0.52 -1.30 -2.19", "Ti 1.06 4.59 -0.07"]}}, "as_the_other_functionals_relaxed_it": {"rev-vdW-DF2": {"lattice_longer_by_percent": 0.6, "distance_from_its_C_to_Ti_ang": 2.8}, "optB88-vdW": {"lattice_longer_by_percent": 1.0, "binding": "Its H is near enough to the surface's Ti for a long or partial bond.", "distance_from_its_H_to_Ti_ang": 2.38}}, "orbital_levels_from_the_vacuum_eV": {"about": "An empty level within 1.2 eV of the vacuum is left out.", "r²SCAN+rVV10": {"free_adsorbate": {"highest_filled": -9.78}}}, "runs_below": "They are those on the slab with its adsorbate, and any that ran out of memory. The references' had like inputs, and are left out with their warnings. The first steps were stopped after six on purpose, which the DFT code can call a failure.", "run_times": ["relaxations with a learned potential, and not DFT (101 atoms): 47 s on one shared H100.", "search for poses with the learned potential PET-MAD-S 1.6.0 and D3 (101 atoms): 717 s on 16 vCPUs (Intel Xeon).", "r²SCAN+rVV10 first steps from several poses in the DFT code, 2 runs (101 atoms): 603 to 630 s each on 8 vCPUs (AMD EPYC).", "r²SCAN+rVV10 relaxation, 3 runs (101 atoms): 69 to 411 s each on 8 vCPUs (AMD EPYC, Intel Xeon).", "r²SCAN+rVV10 forces at displaced structures, for vibrations, in the DFT code (101 atoms): 1,641 s on 8 vCPUs (AMD EPYC).", "run in the DFT code that needed more memory, 2 runs: 317 to 457 s each on 8 vCPUs (AMD EPYC).", "r²SCAN+rVV10 single point (101 atoms): 592 s on 16 vCPUs (AMD EPYC).", "r²SCAN+rVV10 single point, 2 runs (101 atoms): 325 to 373 s each on 8 vCPUs (AMD EPYC).", "rev-vdW-DF2 relaxation (101 atoms): 735 s on 8 vCPUs (Intel Xeon).", "rev-vdW-DF2 single point (101 atoms): 85 s on 8 vCPUs (AMD EPYC).", "vdW-DF2 relaxation (101 atoms): 993 s on 8 vCPUs (Intel Xeon).", "vdW-DF2 single point (101 atoms): 90 s on 8 vCPUs (AMD EPYC).", "optB88-vdW relaxation (101 atoms): 404 s on 8 vCPUs (AMD EPYC).", "optB88-vdW single point (101 atoms): 133 s on 8 vCPUs (Intel Xeon)."]}